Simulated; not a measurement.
{"formula": "K4UNp3S8", "space_group": "R-3m", "property": "orbital make-up of the electronic states", "method": {"name": "r²SCAN+rVV10, with Löwdin's projections of the states", "program": "our DFT code", "known_error": "In our tests on 61 crystals, our DFT code and VASP agreed within 0.05 eV on a centre and 1 point on a share nine times in ten, but another choice of orbitals often changes a share by 10 to 60% of itself, and typically moves a centre by 0.1 eV, or by 0.3 for an early metal's d and 0.7 for a metal's p."}, "notes": ["Our DFT code projects the states on free atoms' orbitals, made orthogonal by Löwdin's method, and our own script averages over energy, so counts and shares are approximate.", "A shell's centre is the mean energy of the middle 80% of its filled states, over all its element's atoms, and its marks are the means around their 10% and 90% points. Its count includes its share of the bonds, so a formally empty shell has one too.", "Energies are from the Fermi level, and states are counted down to −12 eV, or −17 for K 3p, U 6d, Np 6d and S 3p. A shell may have gaps between its marks, so its centre is a mean and needn't be a level. Weight in a distant band can pull a mark far out, and the centre too.", "In reality the 5f states of U and Np are much changed by spin–orbit coupling and by correlation, which are left out, so their figures are only a rough guide.", "Densities of states are of both spins, and are converged to about 5%, except beside narrow peaks and in dips. Those at the Fermi level are averaged over about 0.1 eV, so beside a steep edge they take in its tail.", "The empty d shell of K isn't projected on, though those of Ca, Sr and Ba are. So the other atoms' figures take in part of that weight, and can read up to about a fifth higher than they would beside one of those three.", "The rest of the states lies in shells that aren't named, such as most elements' outer s, or in no orbital, as between the atoms. Most metals' empty p shells aren't projected on, so their neighbours' counts and shares take in part of that weight.", "The d shells of U and Np are wide enough to take in part of the neighbours' states, so their weight in the filled states and at the Fermi level can be too high.", "The remaining notes are on the crystal's structure and ground state.", "A partly filled 5f shell has several states in r²SCAN, and a calculation can end in one that is up to 0.1 eV per atom above the lowest, with another gap and another ranking of the magnetic orders.", "The ground state's moments on uranium and neptunium are the spins alone, without the orbital moments that spin–orbit coupling brings. The real moments on uranium and neptunium, and their order, may be quite different, or they may vanish.", "r²SCAN puts the filled 5f levels of uranium and neptunium too high and the empty ones too low, which can close a gap, and then makes its magnetic order unreliable.", "r²SCAN+rVV10 can give a metal moments that are too large, or that the real one lacks, and can choose the wrong order."], "caution": "The crystal's structure or ground state is in some doubt; see the notes after the results.", "structure": {"cell": {"a": 8.268, "c": 21.873}, "sites": [["K", "3a", 0, 0, 0], ["K", "9e", 0.5, 0, 0], ["U", "3b", 0, 0, 0.5], ["Np", "9d", 0.5, 0, 0.5], ["S", "6c", 0, 0, 0.2362], ["S", "18h", 0.1663, 0.8337, 0.5698]], "relaxed_in": "r²SCAN+rVV10", "starting_structure": "a calculated one from the Alexandria database"}, "values": {"filled_shells": {"K 3p": {"electrons_per_atom": 6.0, "centre_eV": -15.09, "lower_mark_eV": -15.2, "upper_mark_eV": -14.8}, "U 6d": {"electrons_per_atom": 2.0, "centre_eV": null, "lower_mark_eV": null, "upper_mark_eV": -2.8}, "U 5f": {"electrons_per_atom": 3.1, "centre_eV": -0.48, "lower_mark_eV": -2.8, "upper_mark_eV": -0.1}, "Np 6d": {"electrons_per_atom": 1.9, "centre_eV": null, "lower_mark_eV": null, "upper_mark_eV": -2.9}, "Np 5f": {"electrons_per_atom": 4.2, "centre_eV": -1.18, "lower_mark_eV": -2.6, "upper_mark_eV": -0.9}, "S 3p": {"electrons_per_atom": 4.8, "centre_eV": -3.83, "lower_mark_eV": -4.9, "upper_mark_eV": -3.1}}, "states_at_the_fermi_level_per_eV_per_atom": 0.052, "mean_states_per_eV_per_atom_in_ranges_from_the_fermi_level": {"−1.5 to 0 eV": 0.63, "−0.3 to 0 eV": 0.4, "0 to 0.3 eV": 0.053, "0 to 1.5 eV": 0.75}, "shares_at_the_fermi_level_percent": {"U 5f": 72, "Np 5f": 8, "Np 6d": 8, "S 3p": 7, "U 6d": 2, "the rest": 3}, "states_at_the_fermi_level_per_eV_per_atom_of_its_element": {"U 6d": 0.02, "U 5f": 0.59, "Np 6d": 0.021, "Np 5f": 0.022, "S 3p": 0.008}}, "ground_state": {"method": "r²SCAN+rVV10", "program": "our DFT code", "energy_above_hull_meV_per_atom": 0, "magnetic_order": "ferromagnetic", "kind_of_order_is_decided_in_this_method": false}, "notes_on_the_results": {"notes": ["Part of U 6d lies far down, among the s bands, which pull its lower mark down to −13.5 eV, and can pull its centre too, which comes out at −5.41 eV, so neither is given as a value.", "Part of Np 6d lies far down, among the s bands, which pull its lower mark down to −13.5 eV, and can pull its centre too, which comes out at −5.38 eV, so neither is given as a value.", "Within 1.5 eV of the Fermi level the density of states, per eV and atom and averaged over about 0.1 eV, is highest (1.82) at −1.15 eV. It stays above half of that from −1.33 to −0.88 eV. Unaveraged, it is under 0.002, as in a gap or a very light band, from about −0.67 to −0.37 eV.", "The remaining notes are on the crystal's structure and ground state.", "The magnetic order is undecided, since the lowest states are too close to rank with confidence.", "The ground state's bands, in r²SCAN+rVV10, touch or overlap only slightly, and that functional can close a real gap."]}, "run_times": {"this_property": ["Our DFT code, r²SCAN+rVV10 single point with density of states (16 atoms, 5×5×5 k-mesh, 10×10×10 k-mesh for the density of states, spin-polarised): 3.8 min on 16 vCPUs (Intel Xeon)."]}}